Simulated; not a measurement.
{"formula": "Sc8Ga2Bi", "space_group": "C2/m", "property": "electric field gradients and quadrupole couplings", "method": {"name": "r²SCAN", "program": "dft", "known_error": "In our tests on 74 crystals, none a known magnet or with a U, 83 quadrupole couplings lay typically 10% from the measured ones, but small ones can be far off, and in four salts with nearly degenerate d orbitals Fe's Mössbauer splittings were mostly 1.6 to 3 times too large."}, "notes": ["The gradients are for atoms at rest. Vzz is the tensor's principal value of largest size. A coupling is the size of eQVzz/h, for the isotope's tabulated quadrupole moment Q (Stone, IAEA, INDC(NDS)-0833, 2021, and for Bi arXiv:2503.19488). A site's number counts its element's sites in the structure's order. The gradients are calculated with harder PAW data than usual, which can change the gradients at elements other than Bi by about a tenth.", "Spin–orbit coupling is left out, which can move the gradients at and beside Bi. In our tests it moved some heavy elements' by next to nothing, and Bi's in Bi₂Se₃ by over half.", "The gradients are those of the magnetic state, whose order, uneven filling of the orbitals or slight distortion can give a site a gradient or an asymmetry that the structure's symmetry forbids. Where it makes a site's atoms differ, the largest is given. An NQR line leaves out the hyperfine field of that order, which would split it."], "caution": "Some of these results are doubtful; see the notes after them.", "structure": {"cell": {"a": 15.788, "b": 4.516, "c": 7.537, "beta": 114.61}, "sites": [["Sc", "4i", 0.0996, 0, 0.4669], ["Sc", "4i", 0.1816, 0, 0.9304], ["Sc", "4i", 0.3317, 0, 0.753], ["Sc", "4i", 0.4559, 0, 0.2651], ["Ga", "4i", 0.2916, 0, 0.3347], ["Bi", "2a", 0, 0, 0]], "relaxed_in": "r²SCAN", "starting_structure": "a calculated one from the Alexandria database"}, "values": {"sites": {"Sc1": {"Vzz_1e21_V_per_m2": 1.22, "asymmetry": 0.59, "isotope": "45Sc", "quadrupole_coupling_size_MHz": 6.5, "highest_NQR_line_MHz": 1.34}, "Sc2": {"Vzz_1e21_V_per_m2": -2.37, "asymmetry": 0.12, "isotope": "45Sc", "quadrupole_coupling_size_MHz": 12.6, "highest_NQR_line_MHz": 2.7}, "Sc3": {"Vzz_1e21_V_per_m2": -3.87, "asymmetry": 0.05, "isotope": "45Sc", "quadrupole_coupling_size_MHz": 20.6, "highest_NQR_line_MHz": 4.41}, "Sc4": {"Vzz_1e21_V_per_m2": 1.64, "asymmetry": 0.45, "isotope": "45Sc", "quadrupole_coupling_size_MHz": 8.73, "highest_NQR_line_MHz": 1.83}, "Ga": {"Vzz_1e21_V_per_m2": -3.56, "asymmetry": 0.94, "isotope": "69Ga", "quadrupole_coupling_size_MHz": 14.7, "highest_NQR_line_MHz": 8.37}, "Bi": {"Vzz_1e21_V_per_m2": -10.6, "asymmetry": 0.41, "Vzz_axis": "at 18° to its shortest bond (to Sc)", "isotope": "209Bi", "quadrupole_coupling_size_MHz": 108, "highest_NQR_line_MHz": 17.7}}}, "ground_state": {"method": "r²SCAN", "program": "dft", "energy_above_hull_meV_per_atom": 76, "magnetic_order": "antiferromagnetic", "kind_of_order_is_decided_in_this_method": false}, "notes_on_the_results": {"notes": ["By Löwdin's projections, Bi's p orbital along the axis of Vzz holds 1.34 electrons, and the two across it 1.33 each on average. These counts move charge from anions to cations, so they compare only between sites with like neighbours, and to about 0.03 electron. In our tests an imbalance of under 0.2 electron followed the gradient poorly.", "At Sc1, Sc2, Sc3, Sc4 and Ga, a coarser mesh of k-points may change the gradient by up to a quarter, or by 0.04 × 10²¹ V/m² where it is small.", "Where the asymmetry is near 1, Vzz's sign and axis say little.", "The remaining notes are on the crystal's structure and ground state.", "The magnetic order is undecided, since the lowest states are too close to rank with confidence. DFT often gives a metal weak moments that the real one lacks, so this one's may not be real."]}, "run_times": {"this_property": ["r²SCAN single point with electric field gradients (22 atoms, 432 k-points, spin-polarised, 800 eV cutoff): 4.5 min on 32 vCPUs (AMD EPYC).", "r²SCAN single point with electric field gradients (22 atoms, 216 k-points, spin-polarised, 800 eV cutoff): 4.2 min on 16 vCPUs (AMD EPYC).", "r²SCAN single point (22 atoms, 216 k-points, spin-polarised): 98 s on 16 vCPUs (AMD EPYC).", "Together these used 3.9 vCPU-hours."]}}